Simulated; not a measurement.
{"formula": "Na3Np2TaN6", "space_group": "C2/m", "property": "magnetic ground state among collinear orders", "method": {"name": "r²SCAN", "program": "dft", "known_error": "On compounds of Ce, Yb and the actinides in our tests, it told rightly whether a magnet has a net moment or is an antiferromagnet in 29 of 41, and gave moments to 30 of 43 that have no magnetic order. Its competing phases and elements may have used any of our builds. Put on one zero, their energies agreed within 0.13 meV per atom in nine of ten, but about one magnetic run in fifty ended in another state."}, "notes": ["The moments are spins alone, and a site's is that within a sphere whose radius is about 0.4 of its atom's shortest bond.", "A label such as N1 counts that element's sites, in the structure's order.", "The values with spin–orbit coupling rest on a further run, with no atom moved and the spins started along c. All the others leave it out. A small change in an actinide's spin doesn't show that the coupling matters little.", "A partly filled 5f shell has several states in r²SCAN, and a calculation can end in one that is up to 0.1 eV per atom above the lowest, with another gap and another ranking of the magnetic orders.", "The moments on neptunium are the spins alone, without the orbital moment, which opposes the spin and is usually as large or larger. The real moments on neptunium, and their order, may be quite different, or they may vanish.", "r²SCAN puts the filled 5f levels of neptunium too high and the empty ones too low, so the real gap may be much wider than r²SCAN's."], "caution": "Some of these results are doubtful; see the notes after them.", "values": {"magnetic_order": "ferromagnetic", "kind_of_order_is_decided_in_this_method": false, "net_moment_μB_per_formula_unit": 4.0, "magnetisation_T": 0.28, "site_moments_μB": {"Np": [2.18, 1.61], "Ta": 0.03, "N1": -0.12, "N2": -0.11}, "with_spin_orbit": {"sizes_of_spin_moments_μB": {"Np": {"from": 1.46, "to": 2.01}}, "net_spin_moment_μB_per_formula_unit": 3.74}, "without_it_on_the_same_k_points": {"sizes_of_spin_moments_μB": {"Np": {"from": 1.62, "to": 2.18}}, "net_spin_moment_μB_per_formula_unit": 4.0}}, "structure": {"cell": {"a": 5.858, "b": 10.004, "c": 5.98, "beta": 109.58}, "sites": [["Na", "2a", 0, 0, 0], ["Na", "4g", 0, 0.3383, 0], ["Np", "4h", 0, 0.1682, 0.5], ["Ta", "2d", 0, 0.5, 0.5], ["N", "4i", 0.2423, 0, 0.6857], ["N", "8j", 0.2185, 0.3389, 0.6902]], "relaxed_in": "r²SCAN", "starting_structure": "a calculated one from the Alexandria database"}, "ground_state": {"method": "r²SCAN", "program": "dft", "energy_above_hull_meV_per_atom": 12}, "notes_on_the_results": {"notes": ["By their coarse meshes of k-points, the list's energies can be several meV off.", "The magnetic order is undecided, since an order that lay near or below parallel spins in rougher runs has no final run on this structure. The values are for the lowest that has one.", "This is the lowest state found from 14 collinear starts. The list's distances and energies, per Np, are from rougher runs with fewer k-points, on the structure to which parallel spins first relaxed. With the full k-points, and relaxed only where that promised a gain, the best other state of short period lies 19.9 meV per Np higher. An order that turns over less often, as with two layers up and two down, or unevenly, as with one spin in four, lies closer to parallel spins, at +13.2 meV per Np with the full k-points, but isn't counted as the best other state. The list leaves out further states, from +24 up.", "Parallel spins gain 19.7 meV per Np by a distortion that changes the crystal's symmetry, to which an opposed order led. Much of that gain may come from another filling of the f orbitals, and not from the atoms' moves.", "A distortion to a lower symmetry strains the crystal by up to 0.7% and shifts atoms by up to 0.08 Å, which is averaged out in the structure that is given. Before that averaging, half of Np has 6 N at 2.23 to 2.34 Å and half has 6 N at 2.13 to 2.31 Å.", "Another order, which lay 0.1 meV per Np above parallel spins in the rougher runs, has no final run on this state's structure. So their lead may be smaller."]}}